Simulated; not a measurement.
{"formula": "KTcCl3", "space_group": "C2/c", "property": "band gap under pressure", "method": {"name": "r²SCAN+rVV10, from cells of slightly less and more volume with the shape and atoms relaxed, at 0 K", "program": "dft", "known_error": "In our tests of r²SCAN on nine mostly stiff crystals without moments, the gap's dE/d ln V was on average 1.0 eV from the measured one and its dE/dP 7 meV per GPa, though a soft crystal's error per GPa can be many times that."}, "notes": ["The remaining notes are on the crystal's structure and ground state.", "The gap of a halide in r²SCAN+rVV10 is typically 25 to 35% too narrow, by our tests."], "values": {"gap_slope_with_pressure_meV_per_GPa": -81.3, "gap_slope_with_log_volume_eV": 1.68, "least_direct_gap_slope_with_log_volume_eV": 1.68, "hydrostatic_bulk_modulus_GPa": 20.7}, "structure": {"cell": {"a": 8.258, "b": 13.81, "c": 8.631, "beta": 93.27}, "sites": [["K", "8f", 0.0433, 0.1658, 0.4901], ["Tc", "8f", 0.0921, 0.4498, 0.1761], ["Cl", "8f", 0.053, 0.3916, 0.5578], ["Cl", "8f", 0.1837, 0.0169, 0.1711], ["Cl", "8f", 0.221, 0.2938, 0.2082]], "relaxed_in": "r²SCAN+rVV10", "starting_structure": "a calculated one from the Materials Project"}, "ground_state": {"method": "r²SCAN+rVV10", "program": "dft", "energy_above_hull_meV_per_atom": 57, "band_gap_eV": 2.06, "magnetic_order": "none"}, "notes_on_the_results": {"notes": ["With 2% less and more volume (steps of 0.02 in ln V), and the shape and atoms relaxed, the pressure changes by +0.44 and −0.39 GPa, which is a bulk modulus of 20.7 GPa. Each 1% of volume changes a by 0.33%, b by 0.31% and c by 0.39%, and the angles too.", "The r²SCAN+rVV10 gap changes by −35 meV when squeezed and by +32 meV when stretched, so dE/d ln V is 1.68 eV and dE/dP is −81.3 meV per GPa.", "The least direct gap changes by −34 meV when squeezed and by +33 meV when stretched, so its dE/d ln V is 1.68 eV and its dE/dP is −81.3 meV per GPa.", "The remaining notes are on the crystal's structure and ground state.", "The crystal's relaxation began in space group Cc with 20 atoms in the primitive cell, and ended within 0.03 Å of the higher symmetry of space group C2/c."]}, "run_times": {"this_property": ["r²SCAN+rVV10 relaxation in a fixed cell, 7 runs (20 atoms, 96 k-points): from 24 s (1 step) to 57 s (5 steps) on 16 vCPUs (AMD EPYC), summing to 5.1 min.", "r²SCAN+rVV10 single point with band energies, 3 runs (20 atoms, 3×3×3 k-mesh): from 20 s to 23 s (both of those: bands at 50 k-points) on 16 vCPUs (AMD EPYC), summing to 65 s.", "Together these used 99 vCPU-minutes."]}}